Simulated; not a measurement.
{"formula": "Hf2Pt9Sn", "space_group": "P4/mmm", "property": "orbital make-up of the electronic states", "method": {"name": "r²SCAN, with Löwdin's projections of the states", "program": "our DFT code", "known_error": "In our tests on 61 crystals, our DFT code and VASP agreed within 0.05 eV on a centre and 1 point on a share nine times in ten, but another choice of orbitals often changes a share by 10 to 60% of itself, and typically moves a centre by 0.1 eV, or by 0.3 for an early metal's d and 0.7 for a metal's p."}, "notes": ["Our DFT code projects the states on free atoms' orbitals, made orthogonal by Löwdin's method, and our own script averages over energy, so counts and shares are approximate.", "A shell's centre is the mean energy of the middle 80% of its filled states, over all its element's atoms, and its marks are the means around their 10% and 90% points. Its count includes its share of the bonds, so a formally empty shell has one too.", "Energies are from the Fermi level, and states are counted down to −12 eV, or −17 for Hf 5d, Sn 5s and Sn 5p. A shell may have gaps between its marks, so its centre is a mean and needn't be a level. Weight in a distant band can pull a mark far out, and the centre too.", "Densities of states are of both spins, and are converged to about 5%, except beside narrow peaks and in dips. Those at the Fermi level are averaged over about 0.1 eV, so beside a steep edge they take in its tail.", "The rest of the states lies in shells that aren't named, such as most elements' outer s, or in no orbital, as between the atoms. Most metals' empty p shells aren't projected on, so their neighbours' counts and shares take in part of that weight.", "These states are calculated without spin–orbit coupling, which would split Hf 5d, Pt 5d and Sn 5p."], "structure": {"cell": {"a": 4.011, "c": 12.06}, "sites": [["Hf", "2g", 0, 0, 0.3338], ["Pt", "1c", 0.5, 0.5, 0], ["Pt", "2e", 0, 0.5, 0.5], ["Pt", "2h", 0.5, 0.5, 0.3346], ["Pt", "4i", 0, 0.5, 0.1713], ["Sn", "1a", 0, 0, 0]], "relaxed_in": "r²SCAN", "starting_structure": "a calculated one from the Alexandria database"}, "values": {"filled_shells": {"Hf 5d": {"electrons_per_atom": 2.9, "centre_eV": -4.12, "lower_mark_eV": -6.6, "upper_mark_eV": -1.5}, "Pt 5d": {"electrons_per_atom": 9.0, "centre_eV": -3.73, "lower_mark_eV": -6.1, "upper_mark_eV": -1.4}, "Sn 5s": {"electrons_per_atom": 1.4, "centre_eV": -8.36, "lower_mark_eV": -10.9, "upper_mark_eV": -1.8}, "Sn 5p": {"electrons_per_atom": 2.5, "centre_eV": -5.35, "lower_mark_eV": -7.9, "upper_mark_eV": -1.7}}, "states_at_the_fermi_level_per_eV_per_atom": 0.19, "mean_states_per_eV_per_atom_in_ranges_from_the_fermi_level": {"−1.5 to 0 eV": 0.57, "−0.3 to 0 eV": 0.33, "0 to 0.3 eV": 0.092, "0 to 1.5 eV": 0.4}, "shares_at_the_fermi_level_percent": {"Pt 5d": 84, "Sn 5p": 8, "Hf 5d": 2, "Sn 5s": 1, "the rest": 5}, "states_at_the_fermi_level_per_eV_per_atom_of_its_element": {"Hf 5d": 0.021, "Pt 5d": 0.21, "Sn 5s": 0.013, "Sn 5p": 0.17}}, "ground_state": {"method": "r²SCAN", "program": "our DFT code", "energy_above_hull_meV_per_atom": 0, "magnetic_order": "none"}, "notes_on_the_results": {"notes": ["Within 1.5 eV of the Fermi level the density of states, per eV and atom and averaged over about 0.1 eV, is highest (1.04) at +1.40 eV. Within 1.5 eV of the Fermi level it is lowest (0.077) at +0.20 eV."]}, "run_times": {"this_property": ["Our DFT code, r²SCAN single point with density of states (12 atoms, 243 k-points, 1,536-point k-mesh for the density of states): 28 s on 16 vCPUs (AMD EPYC)."]}}